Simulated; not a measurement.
{"formula": "Hf2TaMn3", "space_group": "P6_3/mmc", "property": "altermagnetism and spin splitting", "method": {"name": "r²SCAN", "program": "dft", "known_error": "Its classing of a given order agreed with a second analysis for all 137 antiferromagnets in our tests, so it is as sure as the calculated order and structure."}, "notes": ["The values leave out spin–orbit coupling.", "The remaining notes are on the crystal's structure and ground state.", "r²SCAN can give a metal moments that are too large, or that the real one lacks, and can choose the wrong order."], "caution": "The crystal's structure or ground state is in some doubt; see the notes after the results.", "values": {"is_altermagnet": false, "largest_spin_moment_within_a_sphere_μB": 2.87}, "structure": {"cell": {"a": 5.155, "c": 8.687}, "sites": [["Hf", "4f", "1/3", "2/3", 0.0666], ["Ta", "2a", 0, 0, 0], ["Mn", "6h", 0.8287, 0.6574, 0.25]], "relaxed_in": "r²SCAN", "starting_structure": "a calculated one, made by putting other elements into a structure from the Materials Project or the Crystallography Open Database and relaxing it with the learned potential PET-OMat"}, "ground_state": {"method": "r²SCAN", "program": "dft", "energy_above_hull_meV_per_atom": 12, "magnetic_order": "antiferromagnetic"}, "notes_on_the_results": {"notes": ["In the calculated order, spins are opposed in 2/3 of the Mn–Mn pairs at 2.51 Å and in none at 2.65 Å. The real crystal's pattern can be another.", "It isn't an altermagnet, since a translation takes one spin's atoms to the other's, which makes the two spins' bands the same at every k-point. None of the orders that were searched is one.", "The remaining notes are on the crystal's structure and ground state.", "A non-collinear magnetic order, of which none was calculated, is likely to be lower.", "In its magnetic order, a distortion strains the crystal by up to 1.4% and shifts atoms by up to 0.04 Å, which is averaged out in the structure that is given."]}}